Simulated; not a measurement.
{"formula": "Y3CoAlS7", "space_group": "P6_3", "property": "electric field gradients and quadrupole couplings", "method": {"name": "r²SCAN", "program": "dft", "known_error": "In our tests on 74 crystals, none a known magnet or with a U, 83 quadrupole couplings lay typically 10% from the measured ones, but small ones can be far off, and in four salts with nearly degenerate d orbitals Fe's Mössbauer splittings were mostly 1.6 to 3 times too large."}, "notes": ["The gradients are for atoms at rest. Vzz is the tensor's principal value of largest size. A coupling is the size of eQVzz/h, for the isotope's tabulated quadrupole moment Q (Stone, IAEA, INDC(NDS)-0833, 2021). A site's number counts its element's sites in the structure's order.", "The remaining notes are on the crystal's structure and ground state.", "r²SCAN can choose the wrong magnetic order, or give one to a crystal that really has none."], "caution": "The crystal's structure or ground state is in some doubt; see the notes after the results.", "values": {"sites": {"Y": {"Vzz_1e21_V_per_m2": -5.66, "asymmetry": 0.22}, "Co": {"Vzz_1e21_V_per_m2": 11.3, "asymmetry": 0.0, "isotope": "59Co", "quadrupole_coupling_size_MHz": 115, "highest_NQR_line_MHz": 24.6}, "Al": {"Vzz_1e21_V_per_m2": -0.24, "asymmetry": 0.0, "Vzz_axis": "along c (towards a neighbouring S)", "isotope": "27Al", "quadrupole_coupling_size_MHz": 0.857, "highest_NQR_line_MHz": 0.257}, "S1": {"Vzz_1e21_V_per_m2": 4.49, "asymmetry": 0.0, "isotope": "33S", "quadrupole_coupling_size_MHz": 7.53, "highest_NQR_line_MHz": 3.77}, "S2": {"Vzz_1e21_V_per_m2": 2.08, "asymmetry": 0.38, "isotope": "33S", "quadrupole_coupling_size_MHz": 3.49, "highest_NQR_line_MHz": 1.79}, "S3": {"Vzz_1e21_V_per_m2": -3.4, "asymmetry": 0.36, "isotope": "33S", "quadrupole_coupling_size_MHz": 5.71, "highest_NQR_line_MHz": 2.92}}}, "structure": {"cell": {"a": 9.604, "c": 6.144}, "sites": [["Y", "6c", 0.1543, 0.3776, 0], ["Co", "2a", 0, 0, 0.3213], ["Al", "2b", "1/3", "2/3", 0.4258], ["S", "2b", "1/3", "2/3", 0.7887], ["S", "6c", 0.0913, 0.5698, 0.2711], ["S", "6c", 0.1024, 0.2361, 0.5919]], "relaxed_in": "r²SCAN", "starting_structure": "a calculated one from the Materials Project"}, "ground_state": {"method": "r²SCAN", "program": "dft", "energy_above_hull_meV_per_atom": 30, "magnetic_order": "antiferromagnetic"}, "notes_on_the_results": {"notes": ["By Löwdin's projections, Al's p orbital along the axis of Vzz holds 0.57 electrons, and the two across it 0.54 each on average. These counts move charge from anions to cations, so they compare only between sites with like neighbours, and to about 0.03 electron. So small an imbalance says little about the gradient.", "The gradients are those of the magnetic state, whose order, uneven filling of the orbitals or slight distortion can give a site a gradient or an asymmetry that the structure's symmetry forbids. Where it makes a site's atoms differ, the largest is given. Vzz runs from −0.24 to −0.19 at Al and from −3.40 to −3.19 at S3. An NQR line leaves out the hyperfine field of that order, which would split it.", "The remaining notes are on the crystal's structure and ground state.", "In its magnetic order, a distortion shifts atoms by up to 0.04 Å, which is averaged out in the structure that is given.", "Without a U, the gap in r²SCAN of a compound with moments on an open d shell can be several times too narrow."]}, "run_times": {"this_property": ["r²SCAN single point with electric field gradients (48 atoms, 48 k-points, spin-polarised): 59 s on 16 vCPUs (AMD EPYC).", "r²SCAN single point (48 atoms, 48 k-points, spin-polarised): 59 s on 16 vCPUs (AMD EPYC).", "Together these used 31 vCPU-minutes."]}}